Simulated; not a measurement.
{"formula": "Ba3NbF10", "space_group": "Cmcm", "property": "relaxed structure and formation energy", "method": {"name": "r²SCAN", "program": "dft", "known_error": "On oxides and halides in our tests, it missed measured formation enthalpies by 0.07 eV per atom and volumes by 1% on average. Its competing phases and elements may have used any of our builds. Put on one zero, their energies agreed within 0.13 meV per atom in nine of ten, but about one magnetic run in fifty ended in another state."}, "notes": ["A learned potential took the relaxation's first steps, and DFT finished it. No distortion of lower symmetry was looked for, except any that an order of spins or orbitals brings, so the crystal may be unstable against one.", "The hull is built from a list of measured and predicted phases of these elements, in the same method. Most of those were relaxed by a learned potential and then loosely by DFT, which in a few left the potential's cell as it was.", "In our tests the cohesive energies of 22 transition metals missed by 0.4 eV per atom on average, and a compound carries its elements' errors in proportion.", "A label such as Ba1 counts that element's sites, in the structure's order.", "The formation energy is relative to bcc Ba, bcc Nb and F₂ molecules.", "Our list of phases has no other structure of this formula, so none was compared.", "r²SCAN can choose the wrong magnetic order, or give one to a crystal that really has none."], "caution": "Some of these results are doubtful; see the notes after them.", "structure": {"cell": {"a": 10.992, "b": 13.168, "c": 6.066}, "sites": [["Ba", "4c", 0, 0.1127, 0.25], ["Ba", "8g", 0.2135, 0.3877, 0.25], ["Nb", "4c", 0, 0.6804, 0.25], ["F", "8e", 0.1387, 0, 0], ["F", "8f", 0, 0.3953, 0.0387], ["F", "8g", 0.1618, 0.5979, 0.25], ["F", "16h", 0.1172, 0.234, 0.5397]], "relaxed_in": "r²SCAN", "before_relaxation": {"source": "a guess, made by putting other elements into another crystal's structure, and relaxing or resizing it with learned potentials", "space_group": "Cmcm", "cell": {"a": 10.983, "b": 13.209, "c": 6.043}, "sites": [["Ba", "4c", 0, 0.1123, 0.25], ["Ba", "8g", 0.2137, 0.3868, 0.25], ["Nb", "4c", 0, 0.6797, 0.25], ["F", "8e", 0.1388, 0, 0], ["F", "8f", 0, 0.3975, 0.0364], ["F", "8g", 0.1625, 0.5982, 0.25], ["F", "16h", 0.1162, 0.2324, 0.5397]]}}, "values": {"formation_energy_eV_per_atom": -3.942, "energy_above_hull_meV_per_atom": 0, "cohesive_energy_eV_per_atom": 5.47, "band_gap_eV": 1.98, "gap_is_direct": false, "least_direct_gap_eV": 1.99, "density_g_per_cm3": 5.26, "volume_Å3_per_atom": 15.68, "magnetic_order": "ferromagnetic", "kind_of_order_is_decided_in_this_method": false, "net_moment_μB_per_formula_unit": 1.0, "dimensions_of_bonding": 3, "is_polar": false, "nearest_neighbours_Å": {"Nb–F": 2.01, "Ba–F": 2.61}, "neighbours": {"Ba1": "8 F (4 at 2.61 and 4 at 2.70 Å) [BaF₈ cube]", "Ba2": "11 F at 2.67 to 3.09 Å", "Nb": "8 F (2 at 2.01, 2 at 2.08 and 4 at 2.13 Å) [NbF₈ square antiprism]", "F1": "4 Ba (2 at 2.61 and 2 at 2.67 Å)", "F2": "1 Nb at 2.01 Å and 2 Ba at 2.68 Å", "F3 and F4": "1 Nb at 2.08 to 2.13 Å and 3 Ba at 2.70 to 3.09 Å"}, "shortest_distances_of_other_pairs_Å": {"Ba–Nb": 3.94}, "lowest_mixture_of_other_formulas": [{"formula": "BaNbF7", "space_group": "Pa-3", "share_of_atoms": 0.514, "formation_energy_eV_per_atom": -3.753, "structure_is_by_analogy": true}, {"formula": "BaF2", "space_group": "Fm-3m", "share_of_atoms": 0.471, "formation_energy_eV_per_atom": -4.183, "structure_is_from": "the Materials Project"}, {"formula": "Nb", "share_of_atoms": 0.014}], "energy_above_that_mixture_meV_per_atom": -40}, "notes_on_the_results": {"notes": ["The lowest orders that were compared lie within 1 meV per magnetic atom of each other, so in this method the crystal would order only below about 10 K, if at all, unless other pairs of spins couple more strongly.", "Through its 8 F, Ba1 shares edges with 10 Ba and 2 Nb. Through its 11 F, Ba2 shares faces with 2 Ba and 2 Nb, edges with 7 Ba and 1 Nb, and corners with 2 Ba and 1 Nb. Through its 8 F, Nb shares faces with 4 Ba, edges with 4 Ba, and corners with 2 Ba.", "The relaxed crystal is itself among the listed phases, one built by analogy with a form of Ba₃ZrF₁₀.", "The magnetic order is undecided, since the lowest states are too close to rank with confidence.", "The gap depends on the order: in r²SCAN and on the same k-points, another state, with opposed spins and no net moment, has a gap that is 0.06 eV wider.", "The band gap is indirect, from the zone-boundary point k = (0, 0, 0.5) to the zone-boundary point k = (0, 1, 0). Both edges of the gap belong to the majority spin. The least direct gap within one spin lies at the zone-boundary point k = (0, 1, 0). Here k is in the reciprocal axes of the conventional cell.", "Without a U, the gap in r²SCAN of a compound with moments on an open d shell can be several times too narrow."]}, "run_times": {"relaxation_and_ground_state": ["The learned potential PET-MAD, first guess at the structure, which DFT may not use (28 atoms): 14 s on 4 vCPUs (AMD EPYC).", "r²SCAN single point, 6 runs (28 atoms): from 15 s (24 k-points, light settings) to 35 s (24 k-points, spin-polarised, light settings) on 4 vCPUs (AMD EPYC), summing to 2.8 min.", "r²SCAN single point, 7 runs (spin-polarised): from 12 s (56 atoms, 12 k-points, light settings) to 37 s (28 atoms, 90 k-points) on 16 vCPUs (AMD EPYC), summing to 2.4 min.", "r²SCAN relaxation (28 atoms, 24 k-points, spin-polarised, 6 steps): 14 s on 16 vCPUs (AMD EPYC).", "r²SCAN single point with band energies, 2 runs (28 atoms, 90 k-points, spin-polarised): 21 s (bands at 19 k-points) and 35 s (bands at 52 k-points) on 16 vCPUs (AMD EPYC).", "Together these used 69 vCPU-minutes."]}}